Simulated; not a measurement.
{"molecule": "SnOF2", "what": "The cross section and rate for the ionisation of difluorooxotin by electrons, with its polarisability, in the gas", "formula": "F2OSn", "about": "Each species is calculated as one molecule in vacuum, in its lowest form found. Molecules are chosen to fill series, and some have never been made.", "series": ["The ions of MOF2, in the gas", "The ions of Sn(O)X2, in the gas", "The ions of SnOFₙ, in the gas"], "method": {"structure": "The lowest form found of the neutral, a singlet, from starts that the learned potential OrbMol-v2 proposed. It was relaxed in ωB97X-D3(BJ), in PySCF.", "cross_section": "The binary-encounter-Bethe (BEB) model of Kim and Rudd (Phys. Rev. A 50, 3954), a formula with no fitted constant, on the binding and kinetic energies of Hartree–Fock orbitals from PySCF 2.15.1. Those are in def2-TZVP. The level with the largest share (98%) of the orbital that ωB97X-D3(BJ)'s ion lacks is moved to ωB97M-V's vertical ionisation energy, as is any that lies above that, and the others keep Hartree–Fock's energies, which are often too deep. The rates depend strongly on those levels, so they're rougher than the peak. It's the total over all the ions that a collision gives, but leaves out excitation followed by autoionisation. Orbitals of like energies are listed together. Atoms beyond Ne have that basis uncontracted, and SBKJC core potentials, after Huo and Kim (Chem. Phys. Lett. 319, 576). Ionisation from those cores is left out.", "on_G₀W₀'s_levels": "The same sum, on ωB97X-D3(BJ)'s orbitals in that basis, with their binding energies from PySCF's G₀W₀ (density-fitted, by analytic continuation), and with no level moved. Each estimates a band of the photoelectron spectrum, without spin–orbit coupling, though beyond about 20 eV a real band often breaks up into satellites. Levels that DFT puts deeper than 40 eV only keep DFT's energies, and are marked so. A level's make-up is Löwdin's, in the free atoms' orbitals.", "dipole_and_polarisability": "ωB97M-V without its VV10 term, in PySCF, with all electrons in x2c-TZVPPall and diffuse functions. The polarisability is the electronic part alone, from the dipole in small static fields."}, "checks_against_measurements": ["On 13 measured peak cross sections of main-group molecules (etchants, CO2 and halides of Si, Ga, Ge and Sn), BEB on Hartree–Fock's levels is off by a mean of 1.54 Å² (20.6%), and it misses the limits that were set beforehand (20% in values, 50% in their differences, and 85% of those with the right sign). Its mean signed error is -9.8%, and its largest is 3.71 Å². Its differences between related molecules are 38% off, and 10 of the 11 that are clearly not zero have the right sign. On those 13, BEB on G₀W₀'s levels is off by 22.7%, and misses the limits too. On 7 more (alcohols, oxides of nitrogen and C2H2), which are too few to judge, the two are off by 12.5% and 20.6%, or 16.1% and 19.5% with a rough value for SiMe4.", "The rates, and the cross sections away from the peak, aren't checked.", "On 240 measured photoelectron bands up to 20 eV, of 50 small closed-shell molecules with no metal (matched in order), G₀W₀ is off by a mean of 0.24 eV (1.6%) and at most 1.0 eV, which passes the limit of 3% that was set beforehand. On 58 measured first bands of closed shells, many with heavy atoms, G₀W₀ is off by a mean of 0.15 eV (1.3%) and at most 0.5 eV, which passes the limit of 3% that was set beforehand. Radicals' aren't checked.", "On 16 measured polarisabilities (of hydrides, halides, three metallocenes and OsO4), ωB97M-V is off by a mean of 0.31 Å³ (3.6%), which passes the limit of 6% that was set beforehand, as do its trends. It had no case like this one, so this counts as unchecked."], "vertical_ionisation_energy_eV": {"ωB97M-V": 11.09, "PBE0-D3(BJ)": 11.03, "r²SCAN-D4": 11.07, "B2GP-PLYP-D3(BJ)": 11.33, "CCSD(T)": 11.36}, "Hartree–Fock_orbitals_[binding_eV,kinetic_eV,electrons]": [[13.0, 54.1, 2], [13.2, 58.4, 2, "moved to the ionisation energy"], [13.9, 52.0, 2], [17.7, 84.2, 4], [18.3, 78.1, 6], [20.4, 64.1, 2], [33.5, 74.7, 2], [42.8, 104.2, 4], [559.6, 794.8, 2], [715.8, 1013.5, 4]], "BEB_cross_section_Å²": {"12 eV": 0.0628, "15 eV": 0.431, "20 eV": 1.38, "30 eV": 3.37, "50 eV": 5.37, "70 eV": 6.13, "100 eV": 6.38, "200 eV": 5.61, "500 eV": 3.59, "1000 eV": 2.25}, "its_peak": {"eV": 99, "Å²": 6.38}, "BEB_rate_coefficient_for_Maxwellian_electrons_m³_per_s": {"kT = 2 eV": {"value": 6e-17, "with_the_methods'_highest_and_lowest_ionisation_energies": [5.5e-17, 6.2e-17]}, "kT = 3 eV": {"value": 6.3e-16, "with_the_methods'_highest_and_lowest_ionisation_energies": [5.9e-16, 6.4e-16]}, "kT = 5 eV": {"value": 5.1e-15, "with_the_methods'_highest_and_lowest_ionisation_energies": [5e-15, 5.2e-15]}, "kT = 10 eV": {"value": 3.3e-14, "with_the_methods'_highest_and_lowest_ionisation_energies": [3.2e-14, 3.3e-14]}}, "on_G₀W₀'s_levels": {"G₀W₀_levels_[binding_eV,kinetic_eV,electrons,make-up]": [[11.5, 57.1, 4, "88% O 2p"], [13.3, 60.9, 2, "61% O 2p, 21% F 2p"], [15.5, 85.8, 4, "99% F 2p"], [16.1, 77.1, 4, "90% F 2p"], [16.5, 77.6, 2, "90% F 2p"], [18.5, 61.5, 2, "66% F 2p, 21% Sn 5s"], [28.1, 74.9, 2, "82% O 2s"], [36.8, 104.8, 4, "90% F 2s"], [523.1, 794.0, 2, "100% O 1s", "DFT's"], [674.1, 1012.9, 4, "100% F 1s", "DFT's"]], "BEB_cross_section_Å²": {"12 eV": 0.0615, "15 eV": 0.54, "20 eV": 1.87, "30 eV": 4.11, "50 eV": 6.31, "70 eV": 7.1, "100 eV": 7.32, "200 eV": 6.36, "500 eV": 4.03, "1000 eV": 2.52}, "its_peak": {"eV": 96, "Å²": 7.32}, "BEB_rate_coefficient_for_Maxwellian_electrons_m³_per_s": {"kT = 2 eV": 7.8e-17, "kT = 3 eV": 8.2e-16, "kT = 5 eV": 6.6e-15, "kT = 10 eV": 4e-14}, "agreement": "Its first level, at 11.44 eV, is 3% above ωB97M-V's vertical ionisation energy. Its peak is 15% above that on Hartree–Fock's levels, and its rate at kT = 3 eV is 30% above theirs."}, "in_ωB97M-V": {"dipole_moment_D": 1.08, "mean_polarisability_Å³": 5.79}, "atoms_in_ωB97X-D3(BJ)_Å": "Sn 0.000 0.000 0.000; O 0.309 1.045 -1.443; F 1.016 -0.291 1.570; F -1.443 -1.151 0.419", "run_times": ["ωB97X-D3(BJ) relaxations of a neutral species, with its vibrations, and its single points in four functionals and with spin–orbit coupling, and its ions at that structure, its Hartree–Fock orbitals and its dipole in small fields, in PySCF (4 atoms): 194 s on 4 vCPUs (Intel Xeon).", "ωB97X-D3(BJ) single points of a neutral and its cation, with the neutral's Hartree–Fock orbitals and G0W0 levels, in PySCF (4 atoms): 48 s on 4 vCPUs (Intel Xeon)."]}